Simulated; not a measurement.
{"formula": "Y2Rh4Zn2B", "space_group": "I4/mmm", "property": "optical response and colour of a metal", "method": {"name": "r²SCAN", "program": "dft", "known_error": "In our tests on 21 metals, its reflectance near 633 nm missed the measured one by 4 percentage points in the median, but by 19 to 28 in copper, TiN and AuAl₂, and in an earlier test by 38 in VN."}, "notes": ["The spectrum is that of independent particles, without local fields or spin–orbit coupling. The free electrons' damping isn't calculated, but taken as 0.1 eV. The transitions between bands are smeared by 0.1 eV, and their lifetimes, which would smooth peaks and dips, are left out.", "A reflectance is a flat surface's at normal incidence, and the colour is that of its mirror reflection in daylight. They and ε are means over polarisations. The film is free-standing and has that mean ε, and the sunlight is AM1.5G. The sphere is far smaller than the wavelength, and a value for a range is a mean over photon energy. The dip is the lowest clear local minimum from 390 to 750 nm, and its place is only rough.", "The lowest plasmon is taken as the first energy at which ε₁ rises through zero with an ε₂ under 2, or under 5 if that zero is sharp. The strongest peak of energy loss can lie far higher. Over 8 eV ε₁ often grazes zero, so the plasmon can be many eV wide, and another zero could have counted. Its energy hasn't been tested against measurement."], "structure": {"cell": {"a": 6.026, "c": 7.689}, "sites": [["Y", "4d", 0, 0.5, 0.25], ["Rh", "8h", 0.2456, 0.2456, 0], ["Zn", "4e", 0, 0, 0.2989], ["B", "2a", 0, 0, 0]], "relaxed_in": "r²SCAN", "starting_structure": "a calculated one from the Alexandria database"}, "values": {"unscreened_plasma_energy_of_free_electrons_eV": 4.12, "least_unscreened_plasma_energy_over_polarisations_eV": 4.04, "polarisation_of_plasmon_and_onset": "none, as they are those of the mean ε", "lowest_plasmon_eV": 13.61, "interband_onset_eV": null, "reflectance_percent": {"450 nm": 53, "550 nm": 50, "633 nm": 53, "650 nm": 53}, "permittivity_at_633_nm": {"ε1": 0.78, "ε2": 20}, "dip_in_reflectance": {"wavelength_nm": 550, "reflectance_percent": 50}, "interband_ε2": {"0.5 eV": 49, "0.75 eV": 40, "1 eV": 26, "1.25 eV": 18, "1.5 eV": 20, "2 eV": 19, "3 eV": 12, "5 eV": 9.5}, "colour_CIELAB": {"L*": 77, "a*": 0, "b*": -1, "C*": 1}, "sunlight_absorbed_by_an_opaque_piece_percent": 45, "daylight_through_a_10_nm_film_percent": 24, "width_of_hyperbolic_range_eV": 0.0, "absorption_of_a_small_sphere_in_water_um2_per_um3": {"400 to 700 nm": 16, "700 to 1350 nm": 6.0}, "mean_interband_ε2_from_800_to_2500_nm": 29}, "ground_state": {"method": "r²SCAN", "program": "dft", "energy_above_hull_meV_per_atom": 37, "magnetic_order": "none"}, "notes_on_the_results": {"notes": ["The free electrons' plasma energy is 4.12 eV (4.2 across c and 4.0 along c). The mean ε₁ first rises through zero at 1.27 eV, but with an ε₂ of 18 that is too damped to count as a plasmon. The lowest zero that is sharp, or has little loss, is the plasmon at 13.61 eV.", "Up to 8 eV, the mean ε₂ of the transitions between bands has a local peak of 24 at 1.7 eV. It is already over 1 at 0.3 eV, the lowest energy that is looked at, so no onset is given. A clear window, in which it stays under 1 just above the plasmon, is looked for only where the plasmon lies under 5 eV.", "At 633 nm, by axis, ε is 3.0 + 18i across c and −3.6 + 26i along c. Depending on the polarisation, it reflects 49% across c and 60% along c, a contrast of 11 points.", "The absorption of a small sphere of it in water has no strong, clear peak between 0.5 and 5 eV, but rises to 57 μm² per μm³ by 5 eV. The sphere's plasmon needs ε₁ near −3.5 and a small ε₂.", "From 6.21 eV to 6.98 eV, ε₁ is negative for one polarisation and positive for another, and that is the widest of several such stretches. But to count as hyperbolic it has to be larger in size than ε₂ in both, and no such range is 0.05 eV wide. Within that stretch it comes nearest at 6.76 eV, where ε is 0.75 + 6.8i across c and −2.8 + 7.2i along c."]}, "run_times": {"this_property": ["r²SCAN single point with independent-particle optics (9 atoms, 432 k-points, 133 bands, k·p interpolation between the k-points): 43 s on 4 vCPUs (AMD EPYC)."]}}